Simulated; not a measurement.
{"formula": "SrGa2Sb2", "space_group": "R-3m", "property": "optical response and colour of a metal", "method": {"name": "r²SCAN+rVV10", "program": "dft", "known_error": "In our tests on 21 metals, its reflectance near 633 nm missed the measured one by 4 percentage points in the median, but by 19 to 28 in copper, TiN and AuAl₂, and in an earlier test by 38 in VN."}, "notes": ["The spectrum is that of independent particles, without local fields or spin–orbit coupling. The free electrons' damping isn't calculated, but taken as 0.1 eV. The transitions between bands are smeared by 0.1 eV, and their lifetimes, which would smooth peaks and dips, are left out.", "A reflectance is a flat surface's at normal incidence, and the colour is that of its mirror reflection in daylight. They and ε are means over polarisations. The film is free-standing and has that mean ε, and the sunlight is AM1.5G. The sphere is far smaller than the wavelength, and a value for a range is a mean over photon energy. The dip is the lowest clear local minimum from 390 to 750 nm, and its place is only rough."], "caution": "Some of these results are doubtful; see the notes after them.", "values": {"unscreened_plasma_energy_of_free_electrons_eV": null, "polarisation_of_plasmon_and_onset": "none, as they are those of the mean ε", "lowest_plasmon_eV": null, "interband_onset_eV": 0.42, "reflectance_percent": {"450 nm": 50, "550 nm": 45, "633 nm": 44, "650 nm": 43}, "permittivity_at_633_nm": {"ε1": 20, "ε2": 10}, "dip_in_reflectance": {"wavelength_nm": 400, "reflectance_percent": 45}, "interband_ε2": {"0.5 eV": 1.2, "0.75 eV": 1.7, "1 eV": 2.2, "1.25 eV": 3.0, "1.5 eV": 5.1, "2 eV": 11, "3 eV": 17, "5 eV": 8.8}, "colour_CIELAB": {"L*": 73, "a*": 0, "b*": -4, "C*": 4}, "sunlight_absorbed_by_an_opaque_piece_percent": 58, "daylight_through_a_10_nm_film_percent": 26, "width_of_hyperbolic_range_eV": 0.0, "absorption_of_a_small_sphere_in_water_um2_per_um3": {"400 to 700 nm": 7.6, "700 to 1350 nm": 1.2}, "mean_interband_ε2_from_800_to_2500_nm": 2.6}, "structure": {"cell": {"a": 4.351, "c": 26.609}, "sites": [["Sr", "3a", 0, 0, 0], ["Ga", "6c", 0, 0, 0.4544], ["Sb", "6c", 0, 0, 0.2505]], "relaxed_in": "r²SCAN+rVV10", "starting_structure": "a calculated one, made by putting other elements into a structure from the Materials Project or the Crystallography Open Database and relaxing it with the learned potential PET-OMat"}, "ground_state": {"method": "r²SCAN+rVV10", "program": "dft", "energy_above_hull_meV_per_atom": 12, "magnetic_order": "none"}, "notes_on_the_results": {"notes": ["In this method it is a semimetal, whose few free carriers depend on how the Fermi level is smeared. Their plasma energy comes out about 0.5 eV (0.4 across c and 0.7 along c), which is too rough to count as a value, and the plasmon gets none either.", "Up to 8 eV, the mean ε₂ of the transitions between bands has a local peak of 23 at 3.4 eV. It first reaches 1 at 0.42 eV.", "The absorption of a small sphere of it in water has no strong, clear peak between 0.5 and 5 eV, but rises to 53 μm² per μm³ by 5 eV. The sphere's plasmon needs ε₁ near −3.5 and a small ε₂.", "From 3.50 eV to 4.29 eV, ε₁ is negative for one polarisation and positive for another. But to count as hyperbolic it has to be larger in size than ε₂ in both, and no such range is 0.05 eV wide. Within that stretch it comes nearest at 3.91 eV, where ε is −6.0 + 18i across c and 4.9 + 14i along c.", "The remaining notes are on the crystal's structure and ground state.", "The crystal lies 12 meV per atom above another structure of this formula, one built by analogy with a form of SrGa₂As₂, in space group P2/m.", "The ground state's bands, in r²SCAN+rVV10, touch or overlap only slightly, and that functional can close a real gap."]}, "run_times": {"this_property": ["r²SCAN+rVV10 single point with independent-particle optics (5 atoms, 400 k-points, 78 bands, k·p interpolation between the k-points): 45 s on 4 vCPUs (AMD EPYC)."]}}